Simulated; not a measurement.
{"formula": "YbAs", "space_group": "Fm-3m", "property": "the gap and the moments in HISS, a hybrid with two range separations", "method": {"name": "a middle-range hybrid, starting from the crystal as relaxed in r²SCAN", "program": "dft", "run_in": "HISS", "in_general": "HISS has exact exchange only at middle range (Lucero et al., 2012). Spin–orbit coupling and zero-point motion are left out. Allowing for those, in our tests it usually beat HSE06 in main-group semiconductors above 1.5 eV (tetrahedral ones mostly within 0.3), copper and silver halides, and wide-gap ionic crystals, though there it stays too narrow. Narrower gaps were too wide, and transition-metal oxides' by up to 3 eV. The DFT code gives the levels and the moments, and our own scripts find the band edges among them.", "caveats": ["The authors of HISS fitted its three parameters partly to the band gaps of a small set of solids, and this crystal may have been among them."]}, "notes": ["The DFT code calculated the crystal as relaxed in r²SCAN, with no atom moved and in its magnetic order, in HISS, which has exact exchange only at middle range, on PBE: at most 36%, where two electrons are 0.8 Å apart, and none where they meet or are far apart."], "values": {"band_gap_by_HISS_in_eV": 0, "excess_of_the_least_direct_gap_over_the_band_gap_by_HISS_in_eV": null}, "structure": {"cell": {"a": 5.777}, "sites": [["Yb", "4a", 0, 0, 0], ["As", "4b", 0.5, 0.5, 0.5]], "relaxed_in": "r²SCAN", "starting_structure": "a measured one from the Crystallography Open Database"}, "notes_on_the_results": {"notes": ["Band gap (HISS): none. The moments change markedly in HISS: one on Yb is 0.07 μB, against r²SCAN's 0.47 μB.", "Band gap (r²SCAN): none, so it is a metal. The density of states at the Fermi level, averaged over about 0.1 eV, is 2.26 per eV per atom.", "Moments in HISS: Yb 0.07 (0.47 before) μB, with a net moment of 0.19 μB per formula unit. This run's coarser k-mesh can itself move a metal's moments by about 0.05 μB."]}, "run_times": {"this_calculation": ["HISS single point with band energies (4 atoms, 245 k-points, bands at 7 k-points, spin-polarised): 5.2 min on 16 vCPUs (Intel Xeon)."]}}